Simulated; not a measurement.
{"film": "amorphous MgAl₂O₄", "guest": "Ni", "method": "Plane-wave PAW DFT in our DFT code, at Γ, in fixed periodic cells with one added atom of the guest. Many starts were proposed by a learned potential, and r²SCAN found every structure here, with a cutoff of 330 eV, coarse grids and a held total spin. Energies are single points at those structures, with a free spin and the program's search for lower electronic states, in r²SCAN, r²SCAN+rVV10 and PBEsol at 570 eV, and in HSE06 and DD-PBE0 at 510 eV. (The cutoffs are smooth, and the program's warnings quote their upper ends, 10% higher.) Another method may prefer another site, spin or path than r²SCAN's. DD-PBE0 is PBE0 with 1/ε∞ of exact exchange, here 0.36. A full shell with a wide gap was tested for a magnetic state only in r²SCAN. There is no spin–orbit coupling, and no thermal or zero-point term. A cell's highest filled and lowest empty Kohn–Sham levels are given where they lie at the guest, shifted for its images, which can put them outside the gap.", "cells": "The film is modelled by 6 periodic cells, with no surface, which were chosen from 8 for a low energy and a wide gap. First the learned potential PET-MAD-S 1.6 quenched them from the melt at a median rate of about 60 K/ps, with springs to keep hot anions from pairing. r²SCAN, in an earlier build of our DFT code, then aged each by keeping whichever of over 100 local disturbances lowered it, and r²SCAN+rVV10 relaxed it to zero stress. This record uses 2 of them.", "check_against_measurements": "We found no measured energy of solution or charge level to check these against. Ten ions' bonds in silica, two silicate glasses and As₂Se₃ were a mean of 3.7% from those in X-ray absorption, and mostly too long, which missed our mark of 3%. The measured ions have compensating charges nearby, which these lack, and six are in a glass of another composition.", "known_errors": "Cells scatter by a median 0.14 eV, and in 10 trials another seed's first search moved the stablest energy by a mean of 0.15 eV (each about 6% of a typical one), and at worst by 0.65 eV. In cells four times as large, 9 energies at charge +1 moved by a mean of 0.02 eV (about 1%), 16 at +2 by 0.10 eV (2%), and 10 at higher charges by 0.25 eV (5%), and at worst by 0.53 eV. About a tenth of charged sites have a potential that is centred away from the guest, and can be further off. VASP's r²SCAN, at the same structures, differed from 21 energies of solution by a mean of 0.04 eV (1.5%). A search twice as hard found a site over 0.1 eV lower for 16 of 81 charges, and ended that much higher for 3. Real films have rarer and deeper sites, and other defects, than a few small cells do, and their density may differ.", "film_alone": {"atoms_in_a_cell": {"Al": 30, "Mg": 15, "O": 60}, "density_g_per_cm3": 3.11, "r²SCAN_permittivity_at_Γ_as_a_median_of_three_cells": {"static": 8.49, "optical": 2.79}, "gap_at_Γ_eV": {"r²SCAN": 4.29, "r²SCAN+rVV10": 4.22, "PBEsol": 3.54, "HSE06": 5.33, "DD-PBE0": 7.17}}, "definitions": "An energy of solution is that of moving one atom from its own crystal (ferromagnetic fcc Ni, relaxed in each semilocal method on a dense mesh), or from the vacuum, to the lowest site found in a cell. Any electrons go to or from the middle of that method's gap. A real contact sets another Fermi level, and each eV higher adds the charge × 1 eV, so a negative energy needn't mean that the metal dissolves. A charge is the whole cell's, and needn't be the guest's oxidation state. Its images are corrected by Kumagai and Oba's scheme. Charges from −1 to +3 were tried. A learned potential relaxed over 100 starts in a cell, in its voids and its bonds, and at each charge r²SCAN relaxed the lowest few and some others. In cell 1 r²SCAN also started from low sites found there for Ir, Co and Al. In cell 2 r²SCAN also started from low sites found there for Mo, Ir and Zn. The guest replaces no atom, so a slow reaction with the film could end lower. A charge has values only if r²SCAN leaves no loose electron, hole or spin in the film in at least half of the cells, though the film's own bonds may take up or give a pair of electrons. A level under 0 or over the gap lies in a band. Two of the film's atoms count as bonded up to 0.33 Å over their covalent radii's sum, unless both are Si, Ge, B or P and they share two or more N, O or C neighbours. A bond is listed as broken or made only if their distance also changes by over 0.5 Å, and a metal's contacts with metals, Si or Ge aren't listed.", "stablest_charge_at_mid-gap": {"r²SCAN": "+1", "r²SCAN+rVV10": "+1", "PBEsol": "+1", "HSE06": "+1", "DD-PBE0": "+2"}, "its_mean_energy_of_solution_eV": {"from_its_crystal": {"r²SCAN": 1.6, "r²SCAN+rVV10": 1.5, "PBEsol": 1.9}, "from_the_free_atom": {"r²SCAN": -2.99, "r²SCAN+rVV10": -3.35, "PBEsol": -3.56, "HSE06": -2.8, "DD-PBE0": -3.04}}, "references'_moments_μB": {"the_free_atom": 2.0, "an_atom_of_its_crystal": {"r²SCAN": 0.7, "r²SCAN+rVV10": 0.7, "PBEsol": 0.6}}, "mean_charge_levels_over_the_valence_edge_eV": {"r²SCAN": {"+3/+2": -0.51, "+2/+1": 1.74, "+1/0": 3.0, "0/−1": 3.99}, "r²SCAN+rVV10": {"+3/+2": -0.51, "+2/+1": 1.74, "+1/0": 2.98, "0/−1": 3.97}, "PBEsol": {"+3/+2": -0.57, "+2/+1": 1.08, "+1/0": 2.08, "0/−1": 3.73}, "HSE06": {"+3/+2": -0.01, "+2/+1": 2.53, "+1/0": 4.23, "0/−1": 4.64}, "DD-PBE0": {"+3/+2": 0.97, "+2/+1": 3.82, "+1/0": 5.62, "0/−1": 5.67}}, "methods_agree_on": {"the_stablest_charge": false, "the_sign_from_its_crystal": true, "the_sign_from_the_free_atom": true}, "by_charge": {"−1": {"mean_from_its_crystal_eV": {"r²SCAN": 4.29, "r²SCAN+rVV10": 4.23, "PBEsol": 4.17}, "mean_from_the_free_atom_eV": {"r²SCAN": -0.3, "r²SCAN+rVV10": -0.61, "PBEsol": -1.29, "HSE06": 0.74, "DD-PBE0": 1.33}, "r²SCAN_lowest_sites": {"cell 1": {"charge_correction_in_that_eV": 0.2, "film's_bonds_changed": {"broken": {"Al–O": 1, "Mg–O": 2}, "made": {"Al–O": 2, "Mg–O": 4}}, "guest's_Bader_charge_e": -0.62, "cell's_moment_μB": 1.0, "guest's_Hirshfeld_moment_μB": 0.8, "highest_filled_level": {"over_the_film's_valence_edge_eV": 3.22, "share_on_the_guest": 0.36}}, "cell 2": {"charge_correction_in_that_eV": 0.2, "film's_bonds_changed": {"made": {"Mg–O": 1}}, "neighbours_Å": "O 2.05, O 2.12, O 2.19, Al 2.28, Al 2.60, Al 2.62", "guest's_Bader_charge_e": -0.58, "cell's_moment_μB": 1.0, "guest's_Hirshfeld_moment_μB": 0.8, "highest_filled_level": {"over_the_film's_valence_edge_eV": 3.27, "share_on_the_guest": 0.34}}}}, "0": {"mean_from_its_crystal_eV": {"r²SCAN": 2.45, "r²SCAN+rVV10": 2.37, "PBEsol": 2.21}, "mean_from_the_free_atom_eV": {"r²SCAN": -2.14, "r²SCAN+rVV10": -2.47, "PBEsol": -3.25, "HSE06": -1.24, "DD-PBE0": -0.76}, "r²SCAN_lowest_sites": {"cell 1": {"film's_bonds_changed": "none", "neighbours_Å": "O 1.86, O 1.89, Al 2.72", "guest's_Bader_charge_e": 0.02, "cell's_moment_μB": 0, "highest_filled_level": {"over_the_film's_valence_edge_eV": 2.8, "share_on_the_guest": 0.88}}, "cell 2": {"film's_bonds_changed": "none", "guest's_Bader_charge_e": -0.1, "cell's_moment_μB": 0, "highest_filled_level": {"over_the_film's_valence_edge_eV": 2.11, "share_on_the_guest": 0.71}}}}, "+1": {"mean_from_its_crystal_eV": {"r²SCAN": 1.6, "r²SCAN+rVV10": 1.5, "PBEsol": 1.9}, "mean_from_the_free_atom_eV": {"r²SCAN": -2.99, "r²SCAN+rVV10": -3.35, "PBEsol": -3.56, "HSE06": -2.8, "DD-PBE0": -2.8}, "r²SCAN_lowest_sites": {"cell 1": {"charge_correction_in_that_eV": 0.22, "film's_bonds_changed": "none", "neighbours_Å": "O 1.91, O 1.93, O 2.07", "guest's_Bader_charge_e": 0.62, "cell's_moment_μB": 1.0, "guest's_Hirshfeld_moment_μB": 0.94, "highest_filled_level": {"over_the_film's_valence_edge_eV": 1.54, "share_on_the_guest": 0.87}, "lowest_empty_level": {"over_the_film's_valence_edge_eV": 3.45, "share_on_the_guest": 0.64}}, "cell 2": {"charge_correction_in_that_eV": 0.21, "film's_bonds_changed": "none", "neighbours_Å": "O 2.09, O 2.12, O 2.15, O 2.29", "guest's_Bader_charge_e": 0.69, "cell's_moment_μB": 1.0, "guest's_Hirshfeld_moment_μB": 0.96, "highest_filled_level": {"over_the_film's_valence_edge_eV": 2.18, "share_on_the_guest": 0.89}}}}}, "doubts": ["Some of these results are doubtful; see the notes after them."], "notes_on_the_results": {"doubts": ["At charge 0 in cell 2, the state in HSE06 and DD-PBE0 has opposite spins on different atoms, but the structure was found without spin.", "At charge +3 in cell 1, in r²SCAN, r²SCAN+rVV10, PBEsol and HSE06, a hole lies in the film, or in a new bond between its anions.", "At charge +3 in cell 1, in DD-PBE0, much of the spin lies in the film, away from the guest.", "At charge +3, the cells' sites rank quite differently in DD-PBE0 than in r²SCAN, so the mean there is probably too high, and its levels unsure."]}, "run_times": ["the guest's starting places, by geometry alone, 2 runs: 4 to 11 s each on 4 vCPUs (AMD EPYC 9755, Intel Xeon).", "relaxations with a learned potential, and not DFT, 20 runs (106 atoms): 5 to 22 s each on one shared H100.", "relaxations at each charge, in r²SCAN at the searches' cutoff, in our DFT code, 2 runs (106 atoms): 149 to 230 s each on one H100.", "relaxations at each charge, in r²SCAN at the searches' cutoff, in our DFT code, 10 runs (106 atoms): 270 to 1,848 s each on 4 vCPUs (AMD EPYC 9755).", "single points in r²SCAN, then r²SCAN+rVV10, then PBEsol, with the search for lower states, in our DFT code, 12 runs (105 to 106 atoms): 49 to 241 s each on 8 vCPUs (AMD EPYC, AMD EPYC 9755, Intel Xeon Platinum 8488C).", "single points in HSE06, then DD-PBE0, with the search for lower states, in our DFT code, 2 runs (105 atoms): 14 to 19 s each on one H200.", "relaxations of the film with the guest taken out, in r²SCAN at the searches' cutoff, in our DFT code, 2 runs (105 atoms): 183 to 209 s each on 4 vCPUs (AMD EPYC 9755).", "single points in r²SCAN, with the search for lower states, in our DFT code, 2 runs (105 atoms): 45 to 133 s each on 8 vCPUs (AMD EPYC 9755, Intel Xeon Platinum 8375C).", "single points in HSE06, then DD-PBE0, with the search for lower states, in our DFT code, 10 runs (106 atoms): 26 to 61 s each on one H100.", "the free atom in r²SCAN, in our DFT code (1 atoms): 366 s on 8 vCPUs (AMD EPYC).", "the free atom in r²SCAN+rVV10, in our DFT code (1 atoms): 402 s on 8 vCPUs (AMD EPYC).", "the free atom in PBEsol, in our DFT code (1 atoms): 344 s on 8 vCPUs (AMD EPYC).", "the free atom in HSE06, in our DFT code (1 atoms): 171 s on 8 vCPUs (AMD EPYC).", "the free atom in DD-PBE0, in our DFT code (1 atoms): 148 s on 8 vCPUs (AMD EPYC).", "the guest's own crystal, relaxed in r²SCAN, in our DFT code (1 atoms): 9 s on 8 vCPUs (AMD EPYC).", "the guest's own crystal, relaxed in r²SCAN+rVV10, in our DFT code (1 atoms): 8 s on 8 vCPUs (AMD EPYC).", "the guest's own crystal, relaxed in PBEsol, in our DFT code (1 atoms): 8 s on 8 vCPUs (AMD EPYC)."]}